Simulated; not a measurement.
{"formula": "KBiMnBr6", "space_group": "P-31c", "property": "magnetic ordering temperature, exchange couplings and magnons", "method": {"name": "r²SCAN+U+rVV10 (U = 1.7 eV on Mn) fit to collinear orders' energies, with a classical Monte Carlo", "program": "The DFT code and UppASD 6.0.2", "known_error": "On oxides and fluorides with a U it was mostly too low, and came within a quarter of the measured ordering temperature for 7 of 9 in our first test but only 1 of 11 in a second, where it gave 0.1 to 2 times the measured one, and it was far too high for a ferromagnetic iodide."}, "notes": ["These values belong to the calculated collinear order, which may well not be the real one, and another order would have others.", "The couplings are from the energies of collinear orders, with the relaxed crystal held. 9 runs were made, in cells of up to 36 atoms. The k-meshes have 8 to 32 points.", "The Curie–Weiss temperature is much rougher than an ordering temperature, and can have the wrong sign where couplings compete.", "A coupling's neighbours are the number of such pairs that an atom of its first site has, on average.", "With the same couplings, quantum spins S would have mean-field and Curie–Weiss temperatures (S + 1)/S times as large as these classical ones.", "With a U the couplings and magnons may still be too strong. Classical spins order too low, which can hide that in the temperature.", "The values leave out spin–orbit coupling.", "The remaining notes are on the crystal's structure and ground state.", "In our tests on five chlorides and bromides, the gap in r²SCAN with a U was up to 1.5 eV too narrow.", "With spin–orbit coupling a gap in r²SCAN+U+rVV10 is usually too narrow, so it needn't be nearer the real one than the gap without.", "r²SCAN+U+rVV10 can choose the wrong magnetic order, or give one to a crystal that really has none."], "caution": "Some of these results are doubtful; see the notes after them.", "values": {"neel_temperature_K": null, "mean_field_temperature_K": null, "curie_weiss_temperature_K": -2.3, "model_keeps_the_order": null, "magnon_bandwidth_meV": null, "mean_spins_with_what_they_induce_μB": {"Mn": 5.0}, "chief_couplings": [{"pair": "Mn–Mn", "distance_Å": 7.18, "neighbours": 6, "spins": "67% opposed", "J_meV": -0.07}, {"pair": "Mn–Mn", "distance_Å": 8.03, "neighbours": 6, "spins": "67% opposed", "J_meV": -0.03}]}, "structure": {"cell": {"a": 7.178, "c": 13.752}, "sites": [["K", "2b", 0, 0, 0], ["Bi", "2c", "1/3", "2/3", 0.25], ["Mn", "2d", "2/3", "1/3", 0.25], ["Br", "12i", 0.0179, 0.3777, 0.6337]], "relaxed_in": "r²SCAN+U+rVV10 (U = 1.7 eV on Mn)", "starting_structure": "a calculated one from the Alexandria database"}, "ground_state": {"method": "r²SCAN+U+rVV10", "program": "dft", "energy_above_hull_meV_per_atom": 21, "magnetic_order": "antiferromagnetic", "kind_of_order_is_decided_in_this_method": false}, "notes_on_the_results": {"notes": ["They are fitted to E = −Σ J e·e over pairs of unit vectors, so a positive J favours parallel spins. There are 2 couplings, out to 8.0 Å, which take in those of longer bonds. The fit misses the energies by 0.01 meV per spin, where those energies span 0.40 meV per spin.", "All of one atom's couplings add up to: Mn +0.20 meV. In such a sum each counts as positive where it favours this order. In the model, parallel spins lie 0.40 meV per spin above this order, with the structure held.", "Cooled in UppASD, the model ends in a spiral or canted state, 0.01 meV per spin below this order. That gain is 9.4% of the cooled state's energy. In that state the Mn–Mn pairs at 7.18 Å that are parallel in this order have a mean cosine of −0.65, and the Mn–Mn pairs at 7.18 Å that are opposed in this order have a mean cosine of −0.38. The gain is under twice what the fit misses its own energies by, so it doesn't show which state is really lower.", "In a classical Monte Carlo (UppASD) the cooled state orders at 0.25 K, against 0.86 K in mean field. Since that state isn't the collinear order that was calculated, neither of its temperatures is given as a value. In one direction the order has next to no stiffness, so the Monte Carlo's figure depends much on the shape of the sample that was simulated, and isn't given as a value.", "The remaining notes are on the crystal's structure and ground state.", "The magnetic order is undecided, since the lowest states are too close to rank with confidence. The spins lie 7.2 Å or more apart and hardly couple, so they would be paramagnetic at all but the lowest temperatures.", "The gap depends on the order: in r²SCAN+U+rVV10 and on the same k-points, another state, with a net moment of 5.0 μB per formula unit, has a gap that is 0.06 eV narrower.", "The ground state's band edges weren't searched for again with spin–orbit coupling, so its gap with that may be too wide."]}, "run_times": {"this_property": ["r²SCAN+U+rVV10 single point, 9 runs (spin-polarised): from 4 s (18 atoms, 32 k-points) to 30 s (36 atoms, 12 k-points) on 16 vCPUs, summing to 1.8 min.", "UppASD, classical Heisenberg Monte Carlo temperature scan with the model's ground state (4 spins and 24 couplings per cell, supercells of some thousands of spins): 19 s on 16 vCPUs (Intel Xeon).", "Together these used 34 vCPU-minutes."]}}